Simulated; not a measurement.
{"formula": "CdSe", "space_group": "P6_3mc", "property": "band gap under pressure", "method": {"name": "r²SCAN+rVV10, from cells of slightly less and more volume with the shape and atoms relaxed, at 0 K", "program": "dft", "known_error": "In our tests of r²SCAN on nine mostly stiff crystals without moments, the gap's dE/d ln V was on average 1.0 eV from the measured one and its dE/dP 7 meV per GPa, though a soft crystal's error per GPa can be many times that."}, "notes": ["The remaining notes are on the crystal's structure and ground state.", "A crystal with this formula and space group has been made, but this one began from another, predicted structure, and needn't have the same arrangement of atoms."], "caution": "The crystal's structure or ground state is in some doubt; see the notes after the results.", "structure": {"cell": {"a": 4.316, "c": 14.081}, "sites": [["Cd", "2a", 0, 0, 0], ["Cd", "2b", "1/3", "2/3", 0.2501], ["Se", "2a", 0, 0, 0.1877], ["Se", "2b", "1/3", "2/3", 0.4379]], "relaxed_in": "r²SCAN+rVV10", "starting_structure": "a calculated one from the Open Quantum Materials Database"}, "values": {"gap_slope_with_pressure_meV_per_GPa": 41.3, "gap_slope_with_log_volume_eV": -2.23, "least_direct_gap_slope_with_log_volume_eV": -2.23, "hydrostatic_bulk_modulus_GPa": 54.0}, "measured": ["Measured on CdSe (wurtzite, P63mc): bulk modulus 53 GPa.", "Measured on CdSe (wurtzite, P63mc): pressure slope of the gap 40 meV/GPa.", "Measured on CdSe (wurtzite, P63mc): pressure slope of the gap 43 meV/GPa."], "ground_state": {"method": "r²SCAN+rVV10", "program": "dft", "energy_above_hull_meV_per_atom": 0, "band_gap_eV": 1.05, "magnetic_order": "none"}, "notes_on_the_results": {"notes": ["With 2% less and more volume (steps of 0.02 in ln V), and the shape and atoms relaxed, the pressure changes by +1.13 and −1.03 GPa, which is a bulk modulus of 54.0 GPa. Each 1% of volume changes a by 0.34% and c by 0.32%.", "The r²SCAN+rVV10 gap changes by +45 meV when squeezed and by −45 meV when stretched, so dE/d ln V is −2.23 eV and dE/dP is 41.3 meV per GPa.", "The gap stays direct, so the least direct gap has nearly the same slope.", "The remaining notes are on the crystal's structure and ground state.", "At its size, the gap in r²SCAN+rVV10 is typically 20 to 40% too narrow, by our tests, and can be under half the real one."]}, "run_times": {"this_property": ["r²SCAN+rVV10 relaxation in a fixed cell, 5 runs (8 atoms, 243 k-points): from 7 s (1 step) to 17 s (3 steps) on 16 vCPUs, summing to 58 s.", "r²SCAN+rVV10 single point with band energies, 3 runs (8 atoms, 54 k-points): from 11 s (bands at 26 k-points) to 13 s (bands at 40 k-points) on 4 vCPUs (AMD EPYC), summing to 36 s.", "Together these used 18 vCPU-minutes."]}}